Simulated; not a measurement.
{"formula": "Sr3P14", "space_group": "P2_1/c", "property": "spin–orbit splittings at the band edges", "method": {"name": "r²SCAN with spin–orbit coupling", "program": "dft", "known_error": "In our tests on 11 semiconductors with no atom heavier than tellurium, r²SCAN's split-off energies were typically 5% under the measured ones (in Carrier and Wei, arXiv:cond-mat/0403409), while its gaps are usually too narrow, and its spin splittings have had only one test against measurement (Sakano et al., arXiv:1205.3005)."}, "notes": ["The bands, and so the gap, were made self-consistent with spin–orbit coupling, with no atom moved.", "The crystal has an inversion, which with time reversal keeps every level twofold, so no band's spins are split.", "Coordinates of k are in the reciprocal axes of the conventional cell.", "The remaining notes are on the crystal's structure and ground state.", "The gap in r²SCAN is typically 20 to 30% too narrow, by our tests."], "structure": {"cell": {"a": 6.386, "b": 12.804, "c": 11.782, "beta": 122.72}, "sites": [["Sr", "2a", 0, 0, 0], ["Sr", "4e", 0.1954, 0.1578, 0.3872], ["P", "4e", 0.0273, 0.1472, 0.6461], ["P", "4e", 0.2454, 0.2273, 0.1376], ["P", "4e", 0.2526, 0.0021, 0.684], ["P", "4e", 0.2792, 0.0822, 0.859], ["P", "4e", 0.3796, 0.7079, 0.7287], ["P", "4e", 0.3888, 0.6758, 0.5485], ["P", "4e", 0.4266, 0.5516, 0.8186]], "relaxed_in": "r²SCAN", "starting_structure": "a calculated one from the Materials Project"}, "values": {"r²SCAN_gap_without_the_coupling_eV": 2.1, "r²SCAN_gap_with_the_coupling_eV": 2.09, "valence_top_at": "near k = (0.46, 0, −0.62)", "conduction_bottom_at": "near k = (0.49, 0.35, −0.2)", "valence_spin_splitting_meV": 0, "valence_spin_splitting_coefficient_α_eV_Å": 0, "conduction_spin_splitting_meV": 0, "conduction_spin_splitting_coefficient_α_eV_Å": 0}, "ground_state": {"method": "r²SCAN", "program": "dft", "energy_above_hull_meV_per_atom": 3, "magnetic_order": "none"}, "notes_on_the_results": {"notes": ["Without the coupling, neither edge is a threefold level that lies clear of the other bands, so no split-off energy is given."]}, "run_times": {"this_property": ["r²SCAN+SOC single point with band energies (34 atoms, 12 k-points, with a search for the band edges over many further k-points): 47 s on 16 vCPUs (AMD EPYC)."]}}